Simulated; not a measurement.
{"formula": "CaIr2O6", "space_group": "P-31m", "property": "Bader charges", "method": {"name": "r²SCAN, with Bader's analysis of the density", "program": "our DFT code", "known_error": "In our tests on over 100 crystals, our DFT code's and VASP's mean charges of an element differed by 0.01 e in the median, and by about 0.3 e at most, in perchlorates, where our DFT code's match a calculation with all the electrons."}, "notes": ["A Bader charge is not an oxidation state: in a salt it's usually smaller, and in an alloy it also counts how the atoms share the space.", "Our own script averages the atoms' charges, and gives any maximum of the density on a bond between two like atoms of a non-metal or metalloid to those atoms.", "The values leave out spin–orbit coupling.", "The remaining notes are on the crystal's structure and ground state.", "The ground state's two gaps alone don't show whether spin–orbit coupling has inverted the bands.", "With spin–orbit coupling a gap in r²SCAN is usually too narrow, unless the bands are inverted, so it needn't be nearer the real one than the gap without.", "The magnetic orders were compared without spin–orbit coupling, which is strong on Ir, and can change which is lowest.", "r²SCAN can choose the wrong magnetic order, or give one to a crystal that really has none."], "caution": "The crystal's structure or ground state is in some doubt; see the notes after the results.", "structure": {"cell": {"a": 5.214, "c": 4.92}, "sites": [["Ca", "1a", 0, 0, 0], ["Ir", "2d", "1/3", "2/3", 0.5], ["O", "6k", 0.3651, 0, 0.2882]], "relaxed_in": "r²SCAN", "starting_structure": "a calculated one, made by putting other elements into a structure from the Materials Project or the Crystallography Open Database and relaxing it with the learned potential PET-OMat"}, "values": {"mean_charges_e": {"Ca": 1.67, "Ir": 2.04, "O": -0.96}, "mean_basin_volumes_Å3": {"Ca": 12.3, "Ir": 11.6, "O": 13.4}}, "ground_state": {"method": "r²SCAN", "program": "our DFT code", "energy_above_hull_meV_per_atom": 14, "magnetic_order": "antiferromagnetic", "kind_of_order_is_decided_in_this_method": false}, "notes_on_the_results": {"notes": ["The remaining notes are on the crystal's structure and ground state.", "Another structure of this formula, one built by analogy with a form of CaTa₂O₆, in space group Pnma, lies 11 meV per atom below the crystal.", "The magnetic order is undecided, since the states that were compared may fill their orbitals differently.", "In its magnetic order, a distortion strains the crystal by up to 1.4% and shifts atoms by up to 0.02 Å, which is averaged out in the structure that is given.", "Without a U, the gap in r²SCAN of a compound with moments on an open d shell can be several times too narrow.", "By the formula's charges, its Ir has four 5d electrons, and in an octahedron spin–orbit coupling usually leaves such an ion with no moment (J = 0). So the real crystal may well have no moments on Ir, and no order of them. In our tests K₂OsBr₆ and Ba₂YIrO₆ kept their moments even with the coupling, though both are really non-magnetic (Warzanowski et al., doi:10.1103/PhysRevB.108.125120, 2023; and Hammerath et al., arXiv:1707.06027, 2017)."]}, "run_times": {"this_property": ["Our DFT code, r²SCAN single point with Bader charges (18 atoms, 192 k-points, spin-polarised): 16 s on 16 vCPUs (AMD EPYC)."]}}